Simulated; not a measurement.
{"formula": "LiCd", "space_group": "Fd-3m", "property": "Bader charges", "method": {"name": "r²SCAN, with Bader's analysis of the density", "program": "our DFT code", "known_error": "In our tests on over 100 crystals, our DFT code's and VASP's mean charges of an element differed by 0.01 e in the median, and by about 0.3 e at most, in perchlorates, where our DFT code's match a calculation with all the electrons."}, "notes": ["A Bader charge is not an oxidation state: in a salt it's usually smaller, and in an alloy it also counts how the atoms share the space.", "Our own script averages the atoms' charges, and gives any maximum of the density on a bond between two like atoms of a non-metal or metalloid to those atoms.", "Electrons between the atoms, as in an electride, count as an atom's unless the density has a maximum there."], "caution": "The crystal's structure or ground state is in some doubt; see the notes after the results.", "values": {"mean_charges_e": {"Li": 0.86, "Cd": -0.86}, "mean_basin_volumes_Å3": {"Li": 4.0, "Cd": 33.1}}, "structure": {"origin_choice": 2, "cell": {"a": 6.671}, "sites": [["Li", "8a", 0.125, 0.125, 0.125], ["Cd", "8b", 0.375, 0.375, 0.375]], "relaxed_in": "r²SCAN", "starting_structure": "a calculated one from the Materials Project"}, "ground_state": {"method": "r²SCAN", "program": "our DFT code", "energy_above_hull_meV_per_atom": 0, "magnetic_order": "none"}, "notes_on_the_results": {"notes": ["The remaining notes are on the crystal's structure and ground state.", "Learned potentials relaxed some other structures of this formula and put them higher, and DFT didn't calculate them, so one may still be lower."]}, "run_times": {"this_property": ["Our DFT code, r²SCAN single point with Bader charges (4 atoms, 14×14×14 k-mesh): 6 s on 4 vCPUs (AMD EPYC)."]}}